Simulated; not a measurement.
{"formula": "AgF", "space_group": "P6_3/mcm", "property": "effective masses", "method": {"name": "r²SCAN without spin–orbit coupling or phonons, as the bare bands' conductivity masses, averaged over each edge's carriers at 300 K", "program": "The DFT code and BoltzTraP2 26.3.1"}, "notes": ["A carrier's mass is the harmonic mean over directions.", "The distance to the next band is the least at one k-point, among the states within 0.1 eV of the edge.", "The remaining notes are on the crystal's structure and ground state.", "r²SCAN puts Cu's and Ag's filled d levels too high, so such a compound's gap is typically 1 to 2 eV too narrow, and can close."], "caution": "Some of these results are doubtful; see the notes after them.", "structure": {"cell": {"a": 6.596, "c": 5.059}, "sites": [["Ag", "6g", 0.2574, 0, 0.25], ["F", "6g", 0.6097, 0, 0.25]], "relaxed_in": "r²SCAN", "starting_structure": "a calculated one from the Alexandria database"}, "values": {"electron_mass_mₑ": 0.86, "electron_masses_by_direction_mₑ": {"in the ab plane": 0.75, "along c": 1.2}, "electron_density_of_states_mass_mₑ": 0.86, "effective_density_of_conduction_states_at_300_K_per_cm3": 2e+19, "conduction_bottom_at": "Γ", "distance_to_the_next_conduction_band_eV": 4.18, "hole_mass_mₑ": 3.9, "hole_masses_by_direction_mₑ": {"in the ab plane": 2.8, "along c": 18}, "hole_density_of_states_mass_mₑ": 10, "effective_density_of_valence_states_at_300_K_per_cm3": 8.2e+20, "valence_top_at": "M", "distance_to_the_next_valence_band_eV": 0.0}, "ground_state": {"method": "r²SCAN", "program": "dft", "energy_above_hull_meV_per_atom": 61, "magnetic_order": "none"}, "notes_on_the_results": {"notes": ["The gap of these bands, 0.62 eV, is well under HSE06's with spin–orbit coupling, 1.64, so their edges may be other states than the real ones, or have other shapes.", "The remaining notes are on the crystal's structure and ground state.", "The crystal lies 61 meV per atom above another structure of this formula, one from our own calculations in space group P6_3/mmc.", "Another structure of this formula, a measured one (COD 9008598) in space group Fm-3m, lies 41 meV per atom below the crystal."], "on_the_method": {"known_error": "We have no test on bands as narrow as its holes', whose masses depend strongly on the functional, and whose real carriers often hop as small polarons."}}, "run_times": {"this_property": ["r²SCAN single point with band energies (12 atoms, 150 k-points, bands at 40 k-points): 15 s on 4 vCPUs (Intel Xeon).", "r²SCAN single point with band energies, 4 runs (12 atoms, 150 k-points): from 10 s (bands at 215 k-points) to 24 s (bands at 320 k-points) on 16 vCPUs (Intel Xeon), summing to 58 s.", "BoltzTraP2, band interpolation and Boltzmann transport (12 atoms, 5 bands, 422 irreducible k-points): 4 s on 4 vCPUs (AMD EPYC).", "Together these used 17 vCPU-minutes."]}}